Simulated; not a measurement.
{"formula": "Si2ON2", "space_group": "Cmc2_1", "property": "core-level shift in X-ray photoemission", "of": {"line": "Si 2p", "reference": "silicon, in space group 227"}, "method": {"name": "r²SCAN without spin–orbit coupling, with a core electron taken out of one atom in a supercell of 60 atoms, and the valence electrons relaxed (ΔSCF). Our own script subtracts the reference crystal's result", "program": "VASP 6.6.1, with our DFT code and pydefect 0.10.1 for a charged supercell's images", "known_error": "In our tests on 16 lines of oxides with a gap, 11 shifts were 0.4 to 1.5 eV above the measured ones, by 1.1 on average, and the others, which were Ti's and those of the narrow-gap Bi₂O₂Se, were up to 0.8 below them."}, "notes": ["The hole leaves the supercell charged. The screening part includes a correction of +0.72 eV for its periodic images, with the electrons' permittivity of 3.0 to 3.4 that our DFT code gives in r²SCAN.", "Where Si is bonded to oxygen or fluorine, as here, its line is less sure than usual. In our tests on oxides, a second code's shifts differed from VASP's by 0.3 to 0.5 eV.", "Counted from the valence band's top, as the known error's measurements of such crystals are too, a shift tells as much of that top as of the atom's charge. Counted from the Fermi level, as most spectra are, the line would lie higher by up to that top's real distance from the conduction band. The top is r²SCAN's, whose error differs between kinds of state, so a small shift between two crystals with unlike tops may be the functional's.", "The reference is counted from its valence band's top, so the shift is higher than it would be from its Fermi level, by up to its gap. The reference's hole is corrected for its periodic images, and that is subtracted with it.", "A positive shift is a higher binding energy than the reference's. The initial-state part is from the level's depth in the ground state, and the screening part is positive where the hole is screened less well than in the reference. Satellites, vibrations and surfaces are left out.", "The level's depth is from the crystal's own cell, and the screening part from two runs of the supercell with the same settings, with the hole and without. There the hole's atom is a species of its own, and the others may have softer PAW files.", "The reference was calculated at its measured structure.", "The remaining notes are on the crystal's structure and ground state.", "The gap in r²SCAN is typically 20 to 30% too narrow, by our tests."], "structure": {"cell": {"a": 8.885, "b": 5.501, "c": 4.856}, "sites": [["Si", "8b", 0.1768, 0.1506, 0], ["O", "4a", 0, 0.2108, 0.0513], ["N", "8b", 0.2183, 0.1241, 0.6552]], "relaxed_in": "r²SCAN", "starting_structure": "a measured one from the Crystallography Open Database"}, "values": {"binding_energy_from_the_valence_band_top_eV": 100.21, "binding_energy_shift_eV": 1.42, "initial_state_part_eV": -0.53, "screening_part_eV": 1.95, "counted_from": "the valence band's top", "reference_counted_from": "the valence band's top"}, "ground_state": {"method": "r²SCAN", "program": "our DFT code", "energy_above_hull_meV_per_atom": 0, "magnetic_order": "none"}, "run_times": {"this_property": ["Our DFT code, r²SCAN DFPT permittivity and Born charges with their ground state, 2 runs: 3 s (2 atoms, 9×9×9 k-mesh, 9×9×9 k-mesh for the density and further k-points of its own for the field's response) and 9 s (10 atoms, 72 k-points, further k-points of its own for the field's response) on 4 vCPUs (AMD EPYC).", "pydefect, image-charge correction, 2 runs: 2 s each on 4 vCPUs (AMD EPYC).", "Its runs, timed or not, include those on its reference."]}}